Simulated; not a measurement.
{"formula": "Ta2NbIn", "space_group": "P4/mmm", "property": "relaxed structure and formation energy", "method": {"name": "r²SCAN", "program": "dft", "known_error": "On alloys and other crystals with few anions or none in our tests, it missed measured formation enthalpies by 0.05 eV per atom and volumes by 1.5% on average. Its competing phases and elements may have used any of our builds. Put on one zero, their energies agreed within 0.13 meV per atom in nine of ten, but about one magnetic run in fifty ended in another state."}, "notes": ["DFT took every step of the relaxation. No distortion of lower symmetry was looked for, except any that an order of spins or orbitals brings, so the crystal may be unstable against one.", "The values with spin–orbit coupling rest on a further run, with no atom moved. All the others leave it out.", "The hull is built from a list of measured and predicted phases of these elements, in the same method. Most of those were relaxed by a learned potential and then loosely by DFT, which in a few left the potential's cell as it was.", "In our tests the cohesive energies of 22 transition metals missed by 0.4 eV per atom on average, and a compound carries its elements' errors in proportion.", "The states at the Fermi level are averaged over about 0.1 eV.", "The formation energy is relative to bcc Ta, bcc Nb and tetragonal In.", "Our list of phases has no other structure of this formula, so none was compared."], "caution": "Some of these results are doubtful; see the notes after them.", "values": {"formation_energy_eV_per_atom": 0.011, "energy_above_hull_meV_per_atom": 72, "cohesive_energy_eV_per_atom": 6.17, "band_gap_eV": 0.0, "states_at_fermi_level_per_eV_per_atom": 0.45, "unenhanced_sommerfeld_coefficient_mJ_per_K2_per_mol_of_atoms": 1.06, "density_g_per_cm3": 12.75, "volume_Å3_per_atom": 18.54, "magnetic_order": "none", "formation_energy_with_spin_orbit_eV_per_atom": 0.003, "band_gap_with_spin_orbit_eV": 0.0, "states_at_fermi_level_with_spin_orbit_per_eV_per_atom": 0.46, "dimensions_of_bonding": 3, "is_polar": false, "nearest_neighbours_Å": {"Ta–In": 2.9, "Ta–Nb": 2.9}, "neighbours": {"Ta": "4 Nb at 2.90 Å, 4 In at 2.90 Å and 6 Ta (4 at 3.18 and 2 at 3.67 Å)", "Nb": "8 Ta at 2.90 Å and 4 In at 3.18 Å [cuboctahedron]", "In": "8 Ta at 2.90 Å and 4 Nb at 3.18 Å [cuboctahedron]"}, "shortest_distances_of_other_pairs_Å": {"Nb–Nb": 3.67, "In–In": 3.67}, "lowest_mixture_of_other_formulas": [{"formula": "Ta", "space_group": "P-42_1m", "share_of_atoms": 0.5, "formation_energy_eV_per_atom": -0.01, "lies_below_the_elements_reference": true, "structure_is_from": "the Materials Project"}, {"formula": "Nb2In5", "space_group": "P4/mbm", "share_of_atoms": 0.269, "formation_energy_eV_per_atom": -0.135, "structure_is_by_analogy": true}, {"formula": "Nb3In", "space_group": "P4/mmm", "share_of_atoms": 0.231, "formation_energy_eV_per_atom": -0.085, "structure_is_from": "Alexandria"}], "energy_above_that_mixture_meV_per_atom": 72}, "structure": {"cell": {"a": 4.495, "c": 3.672}, "sites": [["Ta", "2e", 0, 0.5, 0.5], ["Nb", "1a", 0, 0, 0], ["In", "1c", 0.5, 0.5, 0]], "relaxed_in": "r²SCAN", "before_relaxation": {"source": "a calculated one from the Alexandria database", "space_group": "P4/mmm", "cell": {"a": 4.515, "c": 3.686}, "sites": [["Ta", "2e", 0, 0.5, 0.5], ["Nb", "1a", 0, 0, 0], ["In", "1c", 0.5, 0.5, 0]]}}, "notes_on_the_results": {"notes": ["Started from a learned potential's guess instead, DFT relaxes the crystal into another form, which isn't clearly lower.", "No lower state came from starting with parallel spins."]}, "run_times": {"relaxation_and_ground_state": ["The learned potential PET-MAD, first guess at the structure, which DFT may not use (4 atoms): 8 s on 4 vCPUs (AMD EPYC).", "r²SCAN single point, 13 runs: from 5 s (4 atoms, 432 k-points, light settings) to 24 s (8 atoms, 216 k-points, spin-polarised, light settings) on 4 vCPUs (Intel Xeon), summing to 2.8 min.", "r²SCAN relaxation, 3 runs (4 atoms): from 5 s (180 k-points, 4 steps) to 10 s (490 k-points, 8 steps) on 4 vCPUs (Intel Xeon), summing to 23 s.", "r²SCAN relaxation, 2 runs (4 atoms, 4 steps): 6 s (2,880 k-points) and 7 s (2,816 k-points) on 16 vCPUs (Intel Xeon).", "r²SCAN single point with band energies (4 atoms, 588 k-points, bands at 283 k-points): 12 s on 4 vCPUs (Intel Xeon).", "r²SCAN single point with density of states (4 atoms, 2,000 k-points): 20 s on 4 vCPUs (Intel Xeon).", "r²SCAN+SOC single point with density of states (4 atoms, 2,000 k-points): 23 s on 16 vCPUs (Intel Xeon).", "Together these used 25 vCPU-minutes."]}}